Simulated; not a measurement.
{"formula": "La8As3NSe4", "space_group": "R-3m", "property": "Bader charges", "method": {"name": "r²SCAN+rVV10, with Bader's analysis of the density", "program": "our DFT code", "known_error": "In our tests on over 100 crystals, our DFT code's and VASP's mean charges of an element differed by 0.01 e in the median, and by about 0.3 e at most, in perchlorates, where our DFT code's match a calculation with all the electrons."}, "notes": ["Sites are numbered by element in the order of the structure's list, and are given only where an element's atoms differ by 0.05 e or more.", "A Bader charge is not an oxidation state: in a salt it's usually smaller, and in an alloy it also counts how the atoms share the space.", "Our own script averages the atoms' charges, and gives any maximum of the density on a bond between two like atoms of a non-metal or metalloid to those atoms.", "Electrons between the atoms, as in an electride, count as an atom's unless the density has a maximum there."], "structure": {"cell": {"a": 8.486, "c": 21.089}, "sites": [["La", "6c", 0, 0, 0.2476], ["La", "18h", 0.1557, 0.8443, 0.5753], ["As", "9d", 0.5, 0, 0.5], ["N", "3b", 0, 0, 0.5], ["Se", "3a", 0, 0, 0], ["Se", "9e", 0.5, 0, 0]], "relaxed_in": "r²SCAN+rVV10", "starting_structure": "a calculated one from the Alexandria database"}, "values": {"mean_charges_e": {"La": 1.61, "As": -1.78, "N": -1.88, "Se": -1.42}, "charges_of_unlike_sites_e": {"Se1": -1.38, "Se2": -1.44}, "mean_basin_volumes_Å3": {"La": 23.0, "As": 33.3, "N": 20.8, "Se": 33.5}}, "ground_state": {"method": "r²SCAN+rVV10", "program": "our DFT code", "energy_above_hull_meV_per_atom": 60, "magnetic_order": "none"}, "run_times": {"this_property": ["Our DFT code, r²SCAN+rVV10 single point with Bader charges (16 atoms, 8×8×8 k-mesh): 30 s on 16 vCPUs (AMD EPYC)."]}}